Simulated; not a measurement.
{"formula": "Cs4MnGe3Br12", "space_group": "Im-3m", "property": "magnetic ground state among collinear orders", "method": {"name": "r²SCAN+U+rVV10 (U = 1.7 eV on Mn)", "program": "dft", "known_error": "On oxides and halides with a U in our tests, it told rightly whether a magnet has a net moment or is an antiferromagnet in 158 of 184, missed measured ordered moments by 0.3 μB on average, and gave an order to 10 of 11 that really have none. Its competing phases and elements may have used any of our builds. Put on one zero, their energies agreed within 0.13 meV per atom in nine of ten, but about one magnetic run in fifty ended in another state."}, "notes": ["The moments are spins alone, and a site's is that within a sphere whose radius is about 0.4 of its atom's shortest bond.", "In our tests on five chlorides and bromides, the gap in r²SCAN with a U was up to 1.5 eV too narrow."], "caution": "Some of these results are doubtful; see the notes after them.", "values": {"magnetic_order": "antiferromagnetic", "kind_of_order_is_decided_in_this_method": true, "net_moment_μB_per_formula_unit": 0.0, "site_moments_μB": {"Mn": [4.53, -4.53]}, "list_of_orders": [{"order": "the ground state's order (spins opposed in half of the Mn–Mn pairs at 9.47 Å)", "energy_meV_per_magnetic_atom": -11.1}, {"order": "spins opposed in all of the Mn–Mn pairs at 9.47 Å", "energy_meV_per_magnetic_atom": 0.0}, {"order": "parallel spins", "energy_meV_per_magnetic_atom": 0}]}, "structure": {"cell": {"a": 10.935}, "sites": [["Cs", "8c", 0.25, 0.25, 0.25], ["Mn", "2a", 0, 0, 0], ["Ge", "6b", 0, 0.5, 0.5], ["Br", "12d", 0.25, 0, 0.5], ["Br", "12e", 0.2455, 0, 0]], "relaxed_in": "r²SCAN+U+rVV10 (U = 1.7 eV on Mn)", "starting_structure": "a calculated one from the Alexandria database"}, "ground_state": {"method": "r²SCAN+U+rVV10", "program": "dft", "energy_above_hull_meV_per_atom": 19}, "notes_on_the_results": {"notes": ["By their coarse meshes of k-points, the list's energies can be several meV off.", "Spins are opposed in half of the Mn–Mn pairs at 9.47 Å and in 2/3 at 10.94 Å. The spins form alternating (110) layers, 7.7 Å apart. With its spins parallel, the net moment is 5.00 μB per formula unit, which counts the spin outside the spheres too.", "This is the lowest state found from three collinear starts. The list's distances and energies, per Mn, are from rougher runs with fewer k-points, on the structure relaxed from parallel spins. With the full k-points, and relaxed only where that promised a gain, this state lies 3.9 meV per Mn below parallel spins. Relaxing this order promised next to no gain, so its structure is the one to which the parallel start relaxed."]}}